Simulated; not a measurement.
{"formula": "(NH4)3Ga2(PO4)3", "space_group": "C2/c", "property": "surface energy and band edges", "of": {"face": "(0 0 1)", "termination": "half a plane of H, with H at 0.67 Å, NO at 0.79 Å, half a plane of H at 1.03 Å, Ga at 1.15 Å, O at 1.41 Å, HO at 1.67 Å, HPO2 at 1.87 Å, H at 2.18 Å, O at 2.31 Å, NP at 2.60 Å, O at 2.90 Å, H at 3.03 Å, HPO2 at 3.34 Å, HO at 3.54 Å, O at 3.80 Å, Ga at 4.06 Å, 2 H at 4.21 Å, NO at 4.42 Å, H at 4.54 Å, H at 4.91 Å, NO at 5.04 Å, 2 H at 5.24 Å and Ga at 5.39 Å beneath it as cut"}, "method": {"name": "r²SCAN on a slab", "program": "dft"}, "notes": ["The cut isn't flat, but goes round some atoms.", "The cut breaks 5.9 Ga–O (1.86 to 1.98 Å) bonds per nm², besides 5.9 H···O (1.92 to 1.94 Å) hydrogen bonds, for the two new faces together.", "The slab is bare and stoichiometric. A learned potential (PET-OMat) chose its cut and starting positions, from which r²SCAN relaxed it, with its middle held.", "The remaining notes are on the crystal's structure and ground state.", "The gap in r²SCAN is typically 20 to 30% too narrow, by our tests."], "caution": "Some of these results are doubtful; see the notes after them.", "values": {"surface_energy_J_per_m2": null, "ionisation_energy_eV": null, "electron_affinity_eV": null}, "structure": {"cell": {"a": 13.373, "b": 10.222, "c": 9.063, "beta": 110.59}, "sites": [["N", "4e", 0, 0.0975, 0.25], ["N", "8f", 0.1112, 0.2047, 0.9605], ["H", "8f", 0.0415, 0.0347, 0.1998], ["H", "8f", 0.0322, 0.1758, 0.9351], ["H", "8f", 0.0527, 0.1548, 0.3335], ["H", "8f", 0.1125, 0.2568, 0.864], ["H", "8f", 0.1379, 0.2655, 0.0569], ["H", "8f", 0.1592, 0.1228, 0.978], ["Ga", "8f", 0.1669, 0.4249, 0.5781], ["P", "4e", 0, 0.505, 0.25], ["P", "8f", 0.2083, 0.1246, 0.6613], ["O", "8f", 0.0508, 0.4121, 0.3913], ["O", "8f", 0.0805, 0.404, 0.715], ["O", "8f", 0.0925, 0.1023, 0.6443], ["O", "8f", 0.2147, 0.4139, 0.1713], ["O", "8f", 0.2315, 0.0444, 0.5336], ["O", "8f", 0.2369, 0.2702, 0.6548]], "relaxed_in": "r²SCAN", "starting_structure": "a calculated one from the Materials Project", "slab": {"atoms": 192, "thickness_A": 25.5, "surface_cell": {"a": 8.42, "b": 8.42, "gamma": 105.2}}}, "ground_state": {"method": "r²SCAN", "program": "dft", "energy_above_hull_meV_per_atom": 0, "magnetic_order": "none"}, "notes_on_the_results": {"notes": ["More than 3.5 Å below the face, neighbouring atoms move 0.5 Å against each other as the slab relaxes, so it may no longer be a piece of this crystal. So its figures are unreliable, and none is given as a value."], "on_the_method": {"known_error": "None applies, since it gives no value."}}, "run_times": {"this_property": ["The learned potential PET-OMat, first guess at the structure, which DFT may not use (64 atoms): 15 s on 4 vCPUs (AMD EPYC).", "The learned potential PET-OMat, screening and relaxations of candidate slabs, 4 runs: from 8.0 min (at most 128 atoms, 1 face) to 40 min (at most 200 atoms, 6 faces) on 16 vCPUs, summing to 74 min.", "r²SCAN relaxation in a fixed cell, 6 runs (4 k-points, cell with vacuum): from 45 s (128 atoms, 13 steps) to 2.6 min (128 atoms, 12 steps) on 16 vCPUs, summing to 11 min.", "r²SCAN single point, 11 runs: from 9 s (64 atoms, 36 k-points) to 88 s (192 atoms, 9 k-points, cell with vacuum) on 16 vCPUs, summing to 6.2 min.", "r²SCAN single point with band energies, 4 runs: from 7 s (64 atoms, 12 k-points, bands at 1 k-point) to 2.9 min (192 atoms, 9 k-points, bands at 17 k-points, cell with vacuum) on 16 vCPUs, summing to 7.5 min.", "HSE06 single point, 3 runs: from 35 s (64 atoms, 12 k-points) to 2.8 min (128 atoms, 4 k-points, cell with vacuum) on 16 vCPUs (Intel Xeon), summing to 5.4 min.", "Together these used 28 vCPU-hours.", "These runs were for 3 cuts of its faces together."]}}